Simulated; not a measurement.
{"formula": "NaFeHfS3", "space_group": "P-1", "property": "refractive index and optical absorption", "method": {"name": "r²SCAN by independent particles, moved to HSE06's gap, without excitons, local fields, phonons or spin–orbit coupling", "program": "dft", "known_error": "We have no test on magnets, and in our tests on 54 other crystals with direct gaps over 1.2 eV, it missed the refractive index measured below the gap by 3% on average."}, "notes": ["HSE06 can open a false gap in a magnetic chalcogenide, pnictide or intermetallic compound of V, Cr, Fe, Co or Ni that is really a metal, or make a real gap far too wide: in one of our tests three times the measured one.", "The onsets share the error of HSE06's gap. In our tests on 44 magnetic insulators of 3d metals, HSE06 missed the measured gap, mostly an edge of absorption, by 0.7 eV on average, and was usually too wide.", "The remaining notes are on the crystal's structure and ground state.", "r²SCAN's large moments can open a gap in a chalcogenide or pnictide of Fe, Co or Ni that is really a metal, as FeSe is, though a real gap may also be over twice as wide.", "r²SCAN can choose the wrong magnetic order, or give one to a crystal that really has none.", "r²SCAN puts the magnetic metals Cr, Fe and Co too low in energy beside many of their compounds, so this crystal's energy above the hull may be too high."], "caution": "Some of these results are doubtful; see the notes after them.", "values": {"refractive_index_at_long_wavelengths": 2.9, "electronic_permittivity": 8.4, "refractive_index_at_589_nm": 2.77, "refractive_index_at_589_nm_by_polarisation": {"at 13° from c": 2.49, "at 13° from b": 2.5, "at 31° from a": 3.27}, "birefringence_at_long_wavelengths": 0.734, "birefringence_at_589_nm": 0.782, "abbe_number": null, "onset_of_direct_absorption_at_1_per_μm_eV": 1.01, "onset_above_band_gap_eV": 0.18, "onset_of_direct_absorption_at_10_per_μm_eV": 1.55, "direct_absorption_at_589_nm_per_μm": 12, "efficiency_of_an_ideal_solar_cell_0.5_μm_thick_by_direct_absorption_percent": 23.8}, "structure": {"cell": {"a": 7.315, "b": 7.813, "c": 9.487, "alpha": 73.84, "beta": 67.85, "gamma": 89.86}, "sites": [["Na", "2i", 0.0048, 0.2893, 0.239], ["Na", "2i", 0.4916, 0.7107, 0.7579], ["Fe", "2i", 0.1853, 0.5939, 0.3999], ["Fe", "2i", 0.345, 0.4175, 0.5913], ["Hf", "2i", 0.0577, 0.8228, 0.1608], ["Hf", "2i", 0.4626, 0.1913, 0.8272], ["S", "2i", 0.1077, 0.2774, 0.5329], ["S", "2i", 0.1889, 0.3954, 0.8597], ["S", "2i", 0.1985, 0.9477, 0.8502], ["S", "2i", 0.3055, 0.0592, 0.1455], ["S", "2i", 0.3081, 0.5998, 0.1349], ["S", "2i", 0.3867, 0.7443, 0.4757]], "relaxed_in": "r²SCAN", "starting_structure": "a guess, made by putting other elements into a known structure and scaling its cell"}, "ground_state": {"method": "r²SCAN", "program": "dft", "energy_above_hull_meV_per_atom": 41, "magnetic_order": "antiferromagnetic"}, "notes_on_the_results": {"notes": ["Every transition is moved up by 0.56 eV, which makes the least direct gap 0.86 eV, as in HSE06. The band gap in HSE06 is 0.83 eV, and without phonons nothing is absorbed between the two.", "The transition across r²SCAN's least direct gap is forbidden or nearly so: its Kane energy 2|p|²/m is under 0.01 eV. The first transition at that point whose mean Kane energy is 1 eV or more lies 2.27 eV higher.", "Some polarisation reaches 1 per μm at 0.90 eV, and at 1.39 eV all of them do, a spread of 0.49 eV. The first polarisation lies at 52° from c and the last at 21° from b, 76° apart.", "Up to 8 eV, the mean ε₂, smoothed by 0.1 eV, has peaks of 5.5 at 1.6 eV, 6.8 at 3.8 eV and 6.9 at 7.1 eV.", "Light of 589 nm lies above the direct gap, so the index there is the real part of a complex one, which we haven't tested and which can change fast with the wavelength. The mean index rises by 0.1803 from 656 to 486 nm, for an Abbe number of 9.9, which doesn't count, since the crystal absorbs at or near those wavelengths.", "Sunlight (AM1.5G) offers 52.9 mA/cm² above the band gap of 0.83 eV, of which a film 500 nm thick on a mirror, with no reflection at its front, absorbs 47.8. With only the radiative loss of a perfect absorber with that gap, a film's efficiency would be 23.8%. That is as uncertain as the absorption near the edge.", "The shift exceeds the gap that it corrects, so the strength of the absorption near the edge is uncertain. Where that absorption is strong, the index is uncertain too, even at long wavelengths. In a magnet one shift for all transitions is crude, and those within an ion's own shell, which colour many such crystals, are missing.", "The remaining notes are on the crystal's structure and ground state.", "The crystal's relaxation began in space group P2_1/m with 12 atoms in the primitive cell, and didn't keep that symmetry.", "The ground state's band edges weren't searched for again with spin–orbit coupling, so its gap with that may be too wide."]}, "run_times": {"this_property": ["HSE06 single point with band energies, 3 runs (48 atoms, 8 k-points, spin-polarised): from 3.6 min (bands at 7 k-points) to 4.9 min (bands at 1 k-point) on 32 vCPUs (Intel Xeon), summing to 12 min.", "PBEsol+U single point, 5 runs (48 atoms, 4 k-points, spin-polarised): 23 to 71 s each on 4 vCPUs, summing to 3.4 min.", "PBEsol+U search for the lowest filling of the orbitals (48 atoms, 4 k-points, spin-polarised, light settings): 4.0 min on 16 vCPUs (Intel Xeon).", "PBEsol+U single point, 3 runs (48 atoms, 4 k-points, spin-polarised): 87 s to 2.8 min each on 4 vCPUs, summing to 5.9 min.", "r²SCAN single point with independent-particle optics (48 atoms, 48 k-points, 539 bands, k·p interpolation between the k-points, spin-polarised): 11 min on 16 vCPUs (Intel Xeon).", "r²SCAN single point with independent-particle optics (48 atoms, 48 k-points, 1 k-point for the optics, 137 empty bands, spin-polarised): 7.1 min on 16 vCPUs (Intel Xeon).", "Together these used 13 vCPU-hours."]}}